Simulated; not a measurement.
{"formula": "Li5La5Si4N12", "space_group": "P-4b2", "property": "band gap", "method": {"name": "HSE06, without phonons or spin–orbit coupling, but for the values that name the coupling", "program": "dft", "known_error": "In our tests on 150 semiconductors to which it gave 1 to 4 eV, HSE06 missed the measured gap by 0.3 eV on average, and was up to about 1 eV too narrow in ionic ones."}, "notes": ["HSE06's band edges were sought on its k-mesh, at points where the ground state's bands lie at or near their edges, and where its own levels pointed to a narrower gap. So a place that symmetry doesn't fix is usually taken from those bands, and is only rough.", "Coordinates of k are in the reciprocal axes of the conventional cell."], "structure": {"cell": {"a": 11.043, "c": 5.586}, "sites": [["Li", "2c", 0, 0.5, 0], ["Li", "8i", 0.1153, 0.293, 0.1443], ["La", "2d", 0, 0.5, 0.5], ["La", "8i", 0.1178, 0.8773, 0.2672], ["Si", "8i", 0.1105, 0.7323, 0.7628], ["N", "4g", 0.2128, 0.7128, 0], ["N", "4h", 0.1722, 0.6722, 0.5], ["N", "8i", 0.0301, 0.3325, 0.8051], ["N", "8i", 0.1062, 0.8909, 0.734]], "relaxed_in": "r²SCAN", "starting_structure": "a calculated one from the Materials Project"}, "values": {"band_gap_eV": 3.54, "gap_type": "indirect", "valence_top_at": "near k = (0.27, 0.27, 0)", "conduction_bottom_at": "M", "least_direct_gap_eV": 3.58, "least_direct_gap_at": "M", "band_gap_with_spin_orbit_eV": 3.54}, "ground_state": {"method": "r²SCAN", "program": "dft", "energy_above_hull_meV_per_atom": 0, "band_gap_eV": 2.87, "magnetic_order": "none"}, "notes_on_the_results": {"notes": ["At their nearest, the two edges' k-points lie 0.18 Å⁻¹ apart.", "Spin–orbit coupling doesn't change the gap in r²SCAN on this structure, and so is taken not to change HSE06's."]}, "run_times": {"this_property": ["HSE06 single point with band energies (52 atoms, 12 k-points, bands at 4 k-points): 47 s on 32 vCPUs (AMD EPYC).", "r²SCAN+SOC single point with band energies (52 atoms, 12 k-points, with a search for the band edges over many further k-points): 4.6 min on 16 vCPUs (AMD EPYC).", "Together these used 99 vCPU-minutes.", "Of these, the runs added for a study of the band edges with spin–orbit coupling (methods run: r²SCAN+SOC) used 74 vCPU-minutes.", "A calculation may also rest on runs that weren't added for it."]}}